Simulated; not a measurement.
{"formula": "Cu2P2O7", "space_group": "C2/m", "property": "electric field gradients and quadrupole couplings", "method": {"name": "r²SCAN", "program": "dft", "known_error": "In our tests on 74 crystals, none a known magnet or with a U, 83 quadrupole couplings lay typically 10% from the measured ones, but small ones can be far off, and in four salts with nearly degenerate d orbitals Fe's Mössbauer splittings were mostly 1.6 to 3 times too large."}, "notes": ["The gradients are for atoms at rest. Vzz is the tensor's principal value of largest size. A coupling is the size of eQVzz/h, for the isotope's tabulated quadrupole moment Q (Stone, IAEA, INDC(NDS)-0833, 2021). A site's number counts its element's sites in the structure's order.", "The gradients are those of the magnetic state, whose order, uneven filling of the orbitals or slight distortion can give a site a gradient or an asymmetry that the structure's symmetry forbids. Where it makes a site's atoms differ, the largest is given. An NQR line leaves out the hyperfine field of that order, which would split it.", "The remaining notes are on the crystal's structure and ground state.", "r²SCAN can choose the wrong magnetic order, or give one to a crystal that really has none."], "caution": "Some of these results are doubtful; see the notes after them.", "structure": {"cell": {"a": 6.945, "b": 8.122, "c": 4.576, "beta": 110.07}, "sites": [["Cu", "4g", 0, 0.3118, 0], ["P", "4i", 0.199, 0, 0.4086], ["O", "2c", 0, 0, 0.5], ["O", "4i", 0.3786, 0, 0.7223], ["O", "8j", 0.2019, 0.155, 0.2274]], "relaxed_in": "r²SCAN", "starting_structure": "a calculated one from the Materials Project"}, "values": {"sites": {"Cu": {"Vzz_1e21_V_per_m2": -15.7, "asymmetry": 0.04, "Vzz_axis": "at 79° to its shortest bond (to O)", "isotope": "63Cu", "quadrupole_coupling_size_MHz": 83.6, "highest_NQR_line_MHz": 41.8}, "P": {"Vzz_1e21_V_per_m2": 6.33, "asymmetry": 0.3}, "O1": {"Vzz_1e21_V_per_m2": 15.8, "asymmetry": 0.03, "isotope": "17O", "quadrupole_coupling_size_MHz": 9.79, "highest_NQR_line_MHz": 2.94}, "O2": {"Vzz_1e21_V_per_m2": 9.1, "asymmetry": 0.98, "isotope": "17O", "quadrupole_coupling_size_MHz": 5.64, "highest_NQR_line_MHz": 1.5}, "O3": {"Vzz_1e21_V_per_m2": 10.0, "asymmetry": 0.66, "isotope": "17O", "quadrupole_coupling_size_MHz": 6.21, "highest_NQR_line_MHz": 1.74}}}, "ground_state": {"method": "r²SCAN", "program": "dft", "energy_above_hull_meV_per_atom": 0, "magnetic_order": "antiferromagnetic"}, "notes_on_the_results": {"notes": ["By Löwdin's projections, Cu's d orbitals hold 9.24 electrons, and dxy + dx²−y² − (dxz + dyz)/2 − dz² is −0.67, with z along the axis of Vzz. These counts move charge from anions to cations, so they compare only between sites with like neighbours, and to about 0.03 electron. A positive imbalance makes Vzz more positive, but uneven p orbitals, which aren't counted, often outweigh it.", "Where the asymmetry is near 1, Vzz's sign and axis say little.", "The remaining notes are on the crystal's structure and ground state.", "Without a U, the gap in r²SCAN of a compound with moments on an open d shell can be several times too narrow."]}, "run_times": {"this_property": ["r²SCAN single point with electric field gradients (22 atoms, 162 k-points, spin-polarised): 23 s on 16 vCPUs (Intel Xeon).", "r²SCAN single point (22 atoms, 162 k-points, spin-polarised): 30 s on 16 vCPUs (AMD EPYC).", "Together these used 14 vCPU-minutes."]}}